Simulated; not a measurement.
{"formula": "Cd2SnSiAs4", "space_group": "I-42m", "property": "orbital make-up of the electronic states", "method": {"name": "r²SCAN+rVV10, with Löwdin's projections of the states", "program": "our DFT code", "known_error": "In our tests on 61 crystals, our DFT code and VASP agreed within 0.05 eV on a centre and 1 point on a share nine times in ten, but another choice of orbitals often changes a share by 10 to 60% of itself, and typically moves a centre by 0.1 eV, or by 0.3 for an early metal's d and 0.7 for a metal's p."}, "notes": ["Our DFT code projects the states on free atoms' orbitals, made orthogonal by Löwdin's method, and our own script averages over energy, so counts and shares are approximate.", "A shell's centre is the mean energy of the middle 80% of its filled states, over all its element's atoms, and its marks are the means around their 10% and 90% points. Its count includes its share of the bonds, so a formally empty shell has one too.", "In our tests against measurement (in arXiv:1505.05245 and arXiv:2007.11150), r²SCAN put the d states of Zn and Cd 1.6 to 3.2 eV too high.", "Energies are from the Fermi level, and states are counted down to −17 eV. A shell may have gaps between its marks, so its centre is a mean and needn't be a level. Weight in a distant band can pull a mark far out, and the centre too.", "Densities of states are of both spins, and are converged to about 5%, except beside narrow peaks and in dips. Those at the Fermi level are averaged over about 0.1 eV, so beside a steep edge they take in its tail.", "The rest of the states lies in shells that aren't named, such as most elements' outer s, or in no orbital, as between the atoms. Most metals' empty p shells aren't projected on, so their neighbours' counts and shares take in part of that weight.", "These states are calculated without spin–orbit coupling, which would split Sn 5p."], "caution": "The crystal's structure or ground state is in some doubt; see the notes after the results.", "values": {"filled_shells": {"Cd 4d": {"electrons_per_atom": 10.0, "centre_eV": -8.71, "lower_mark_eV": -9.0, "upper_mark_eV": -8.3}, "Sn 5s": {"electrons_per_atom": 1.3, "centre_eV": -8.16, "lower_mark_eV": -12.2, "upper_mark_eV": -5.5}, "Sn 5p": {"electrons_per_atom": 2.2, "centre_eV": null, "lower_mark_eV": null, "upper_mark_eV": -2.1}, "Si 3p": {"electrons_per_atom": 2.4, "centre_eV": null, "lower_mark_eV": null, "upper_mark_eV": -2.6}, "As 4s": {"electrons_per_atom": 1.7, "centre_eV": -11.07, "lower_mark_eV": -12.7, "upper_mark_eV": -5.4}, "As 4p": {"electrons_per_atom": 4.0, "centre_eV": -2.91, "lower_mark_eV": -6.7, "upper_mark_eV": -0.8}}, "states_at_the_fermi_level_per_eV_per_atom": 0.015, "mean_states_per_eV_per_atom_in_ranges_from_the_fermi_level": {"−1.5 to 0 eV": 0.38, "−0.3 to 0 eV": 0.15, "0 to 0.3 eV": 0.011, "0 to 1.5 eV": 0.15}, "shares_at_the_fermi_level_percent": {"As 4p": 89, "Cd 4d": 3, "Sn 5s": 1, "Sn 5p": 1, "As 4s": 1, "Si 3p": 1, "the rest": 4}, "states_at_the_fermi_level_per_eV_per_atom_of_its_element": {"Cd 4d": 0.002, "Sn 5s": 0.001, "Sn 5p": 0.001, "Si 3p": 0.001, "As 4s": 0.0, "As 4p": 0.026}}, "structure": {"cell": {"a": 5.803, "c": 12.229}, "sites": [["Cd", "4d", 0, 0.5, 0.25], ["Sn", "2a", 0, 0, 0], ["Si", "2b", 0, 0, 0.5], ["As", "8i", 0.2289, 0.2289, 0.3814]], "relaxed_in": "r²SCAN+rVV10", "starting_structure": "a calculated one from the Alexandria database"}, "ground_state": {"method": "r²SCAN+rVV10", "program": "our DFT code", "energy_above_hull_meV_per_atom": 48, "magnetic_order": "none"}, "notes_on_the_results": {"notes": ["Part of Sn 5p lies far down, among the s bands, which pull its lower mark down to −11.5 eV, and can pull its centre too, which comes out at −4.49 eV, so neither is given as a value.", "Part of Si 3p lies far down, among the s bands, which pull its lower mark down to −11.6 eV, and can pull its centre too, which comes out at −5.44 eV, so neither is given as a value.", "Within 1.5 eV of the Fermi level the density of states, per eV and atom and averaged over about 0.1 eV, is highest (0.59) at −1.30 eV. Within 1.5 eV of the Fermi level it is lowest (0.007) at +0.10 eV.", "The remaining notes are on the crystal's structure and ground state.", "Another structure of this formula, one from OQMD in space group I-4, lies 46 meV per atom below the crystal.", "The ground state's bands, in r²SCAN+rVV10, touch or overlap only slightly, and that functional can close a real gap."]}, "run_times": {"this_property": ["Our DFT code, r²SCAN+rVV10 single point with density of states (8 atoms, 7×7×7 k-mesh, 13×13×13 k-mesh for the density of states): 26 s on 16 vCPUs (AMD EPYC)."]}}